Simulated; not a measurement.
{"property": "adsorption energy", "adsorbate": "CoCp(CO)2", "adsorbate_name": "dicarbonyl(cyclopentadienyl)cobalt", "adsorbate_formula": "C7H5CoO2", "surface": "TiN(111), with a full layer of NH in the places of the next N", "series": ["Adsorption of compounds of Co on TiN(111), with a full layer of NH in the places of the next N, changing the ligands", "Adsorption of CoCp(CO)2 on NHx-ended nitrides, changing the nitride", "Adsorption of CoCp(CO)2 on TiN(111), changing how the surface is ended"], "definition": "The energy of the slab with one adsorbate, less those of the relaxed clean slab and the free adsorbate, so that a negative one means binding. It has no zero-point, thermal or spin–orbit term.", "method": "Plane-wave PAW DFT, with a dipole correction and Gaussian smearing of 0.2 eV, extrapolated to none. r²SCAN+rVV10 relaxed the slabs at a cutoff of 570 eV with a shifted 2×2 mesh, and their energies are single points with a shifted 3×3 mesh. rev-vdW-DF2 and vdW-DF2 each relaxed the lowest structure and its references again, with no search of its own (so a looser form may be lower in it) and with the slab scaled to its own lattice, at 510 eV (570 for vdW-DF2). The free adsorbate is in a box, at Γ with 0.01 eV of smearing, relaxed from a conformer that the learned potential OrbMol chose. The DFT code's cutoffs are the middle of a smooth edge, and its single points have its search for lower electronic states. The slab's runs have no spin, and that with the adsorbate was tested for a magnetic state.", "slab": "The slab was cut from the bulk crystal, with 7 atomic layers, of which 4 are Ti. The lowest 3 are held at the bulk's places. A held layer of O covers its back. Its cell has 48 Ti, 48 N, 12 H and 12 O, and one adsorbate on one side, which is 1.08 per nm².", "search": "The learned potential PET-MAD with D3 and another learned potential proposed poses from 240 starts and 48 further moves. DFT took a few steps in 14 trials, and went on to relax 4. The search was for the whole molecule, and didn't look for its reactions, whose products may lie much lower. A further search with PET-MAD, from 80 more starts, let the molecule's ligands slip on its metal, and DFT's trials include its best whole poses. Starts were put in contact, so a barrier may lie between the gas and a structure here.", "known_errors": "This sort of face wasn't checked against measurements. On others r²SCAN+rVV10 mostly bound small adsorbates too strongly, with mean errors of 23% for atoms, radicals and CO on bare metals, 31% for other molecules there and 41% on bare conducting compounds. Against the RPA on its own structures, on Cu, Ru, Mo and TiN, r²SCAN+rVV10 bound molecules more strongly by 0.42 eV on average (44%, in 38 cases), and atoms and radicals by 0.45 eV (12%, in 17). rev-vdW-DF2 did so by 21% and 13%. In 70 random cases, two searches that were at least as thorough as this one differed by over 0.05 eV in five (by up to 1.2 eV, or about 50%), and in a sixth only one of them found a minimum with the molecule whole. So a lower structure is missed in a few per cent or more. In 25 cases, 1.3 to 2 times the area moved the energy by 0.02 eV on average (1%), and 0.19 at most. On ten metallic faces two more held layers moved CO's and O's energies by 0.06 eV on average (2%), and by 0.13 at most.", "notes": ["The full, ordered layer is an idealised ending."], "adsorption_energy_eV": {"r²SCAN+rVV10": -0.65, "rev-vdW-DF2": -0.54, "vdW-DF2": -0.57}, "agreement": "The 3 functionals agree on the sign. They span 0.11 eV, or 17% of r²SCAN+rVV10's value.", "log10_of_the_desorption_rate_per_s": {"about": "Only an estimate, which takes the binding energy for the barrier. Its prefactor of 1e16 per second is assumed, and could be off by two or three powers of ten. Each 0.1 eV of error in the energy is about another, and r²SCAN+rVV10 mostly binds too strongly, so the true rate is probably higher, and may lie outside the range. A reaction may come first.", "150 °C": {"r²SCAN+rVV10": 8, "range_over_the_functionals": [8, 10]}, "300 °C": {"r²SCAN+rVV10": 10, "range_over_the_functionals": [10, 11]}}, "in_r²SCAN+rVV10": {"geometry": {"about": "A bond here is a distance within 0.4 Å of the sum of two covalent radii, or 0.3 Å with H.", "binding": "No atom of it is within bonding distance of the surface, and it has no ordinary hydrogen bond.", "pair_that_comes_nearest_to_a_bond_ang": {"adsorbate O to surface H": 2.36}, "height_of_its_lowest_C_over_the_outermost_N_ang": 3.1, "its_most_changed_bonds_free_and_adsorbed_ang": {"Co–C": [[2.052, 2.103], [2.092, 2.065], [2.091, 2.099], [2.087, 2.095]], "C–C": [[1.415, 1.44], [1.441, 1.417], [1.405, 1.422], [1.423, 1.407]]}, "largest_move_in_the_slab_but_for_H_ang": {"Ti": 0.02}, "shortest_distance_to_its_periodic_images_ang": 5.19}, "parts_of_the_energy_eV": {"straining_the_slab": 0.04, "straining_the_adsorbate": 0.0, "between_its_periodic_images_without_the_slab": -0.03, "joining_the_two_in_those_shapes": -0.66}, "rVV10's_term_within_the_whole_eV": -0.45, "bader_charges_e": {"net_on_the_adsorbate's_atoms": -0.05}, "dipole_of_the_free_adsorbate_debye": 3.1, "work_function_clean_and_covered_eV": [2.49, 2.37], "structure": {"about": "In Å, from the slab's nearest atom, with z along the outward normal.", "cell_ang": [[10.347, 0.0, 0.0], [-5.174, 8.961, 0.0], [0.0, 0.0, 31.0]], "adsorbate": ["Co 1.34 -0.34 2.64", "C 1.01 -2.36 2.17", "C 1.52 -2.21 3.51", "C 0.60 -1.44 4.27", "C -0.45 -1.06 3.38", "C -0.21 -1.66 2.10", "H 1.49 -2.89 1.36", "H 2.45 -2.62 3.87", "H 0.70 -1.16 5.30", "H -1.29 -0.44 3.63", "H -0.83 -1.55 1.22", "C 3.00 -0.01 2.36", "O 4.11 0.24 2.18", "C 0.88 1.29 2.37", "O 0.58 2.39 2.20"], "nearest_atoms_of_the_slab": ["H 0.00 0.00 0.00", "H -0.18 -3.19 -0.01", "H 2.46 -1.45 0.01", "H -2.81 -1.58 0.01", "H -0.09 2.92 0.00", "H 5.03 -0.05 0.00", "H 2.50 -4.63 0.01", "N -0.11 -0.06 -1.01", "N -0.12 -3.06 -1.01", "H 2.46 1.41 0.01", "N 2.47 -1.55 -1.01", "N -2.70 -1.56 -1.00", "N 2.47 -4.55 -1.00", "N -0.11 2.92 -1.01", "N 5.06 -0.06 -1.01", "H 2.44 4.39 0.01", "H 5.05 2.88 0.01", "Ti 0.75 -1.56 -2.07", "N 2.47 1.43 -1.01", "H -2.71 1.43 0.01", "Ti -1.83 -0.06 -2.06", "Ti -1.85 -3.05 -2.08", "H 5.06 -3.06 0.01", "Ti 3.33 -3.04 -2.06", "Ti 0.75 -4.55 -2.08"]}}, "as_the_other_functionals_relaxed_it": {"rev-vdW-DF2": {"lattice_longer_by_percent": 0.1, "distance_from_its_O_to_H_ang": 2.4}, "vdW-DF2": {"lattice_longer_by_percent": 2.5, "distance_from_its_O_to_H_ang": 2.42}}, "orbital_levels_from_the_vacuum_eV": {"about": "An empty level within 1.2 eV of the vacuum is left out.", "r²SCAN+rVV10": {"free_adsorbate": {"highest_filled": -5.24, "lowest_empty": -2.22}}}, "runs_below": "They are those on the slab with its adsorbate, and any that ran out of memory. The references' had like inputs, and are left out with their warnings. The first steps were stopped after six on purpose, which the DFT code can call a failure.", "run_times": ["relaxations with a learned potential, and not DFT (135 atoms): 33 s on one shared H100.", "search for poses with the learned potential PET-MAD-S 1.6.0 and D3, 2 runs (135 atoms): 1,254 to 2,152 s each on 16 vCPUs (AMD EPYC).", "r²SCAN+rVV10 first steps from several poses in the DFT code, 4 runs (135 atoms): 1,003 to 1,555 s each on 8 vCPUs (AMD EPYC, Intel Xeon).", "r²SCAN+rVV10 relaxation, 6 runs (135 atoms): 764 to 2,658 s each on 8 vCPUs (AMD EPYC, Intel Xeon).", "r²SCAN+rVV10 single point (135 atoms): 1,561 s on 16 vCPUs (AMD EPYC).", "r²SCAN+rVV10 single point, 2 runs (135 atoms): 864 to 905 s each on 8 vCPUs (AMD EPYC).", "run in the DFT code that needed more memory: 398 s on 8 vCPUs (AMD EPYC).", "rev-vdW-DF2 relaxation (135 atoms): 522 s on 8 vCPUs (AMD EPYC).", "rev-vdW-DF2 single point (135 atoms): 171 s on 8 vCPUs (AMD EPYC).", "vdW-DF2 relaxation (135 atoms): 994 s on 8 vCPUs (AMD EPYC).", "vdW-DF2 single point (135 atoms): 120 s on 16 vCPUs (AMD EPYC)."]}